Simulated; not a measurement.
{"formula": "FeVO4", "space_group": "C2/m", "property": "relaxed structure and formation energy", "method": {"name": "r²SCAN+U (U = 2.5 eV on Fe and 1 eV on V)", "program": "dft", "known_error": "On oxides and halides with a U in our tests, it missed measured formation enthalpies by 0.03 eV per atom and volumes by 1% on average. Its competing phases and elements may have used any of our builds. Put on one zero, their energies agreed within 0.13 meV per atom in nine of ten, but about one magnetic run in fifty ended in another state."}, "notes": ["A learned potential took the relaxation's first steps, and DFT finished it. No distortion of lower symmetry was looked for, except any that an order of spins or orbitals brings, so the crystal may be unstable against one.", "The hull is built from a list of measured and predicted phases of these elements, in the same method. Most of those were relaxed by a learned potential and then loosely by DFT, which in a few left the potential's cell as it was.", "The energies of the metals with a U, and of O₂, F₂ and Cl₂, each have a shift that is fitted to measured formation enthalpies.", "A label such as O1 counts that element's sites, in the structure's order.", "The formation energy is relative to Fe's fitted energy, V's fitted energy and O₂'s fitted energy.", "Its gap is called direct or indirect in the zone of the magnetic cell, which is twice as large as the crystal's primitive cell and folds its bands.", "In our tests on oxides, the gap in r²SCAN with a U missed measured ones by 0.5 eV on average, and was about as often too wide as too narrow.", "r²SCAN+U can choose the wrong magnetic order, or give one to a crystal that really has none."], "values": {"formation_energy_eV_per_atom": -2.044, "energy_above_hull_meV_per_atom": 28, "band_gap_eV": 2.02, "gap_is_direct": false, "least_direct_gap_eV": 2.05, "density_g_per_cm3": 4.05, "volume_Å3_per_atom": 11.66, "magnetic_order": "antiferromagnetic", "kind_of_order_is_decided_in_this_method": true, "net_moment_μB_per_formula_unit": 0.0, "dimensions_of_bonding": 3, "is_polar": false, "nearest_neighbours_Å": {"V–O": 1.65, "Fe–O": 1.92}, "neighbours": {"Fe": "6 O at 1.92 to 2.17 Å [FeO₆ octahedron, uneven bonds, angles 76 to 103°]", "V": "6 O (5 at 1.65 to 2.07 and 1 at 2.41 Å) [VO₆ octahedron, uneven bonds, angles 72 to 107°]", "O1": "2 V at 1.70 and 2.41 Å and 1 Fe at 1.96 Å", "O2": "1 V at 1.65 Å and 1 Fe at 1.97 Å (V–O–Fe 173°)", "O3": "3 Fe (2 at 1.92 and 1 at 2.17 Å) and 1 V at 2.07 Å", "O4": "2 V at 1.89 Å and 1 Fe at 2.07 Å"}, "shortest_distances_of_other_pairs_Å": {"Fe–V": 3.09, "Fe–Fe": 3.1, "V–V": 3.28}, "lowest_mixture_of_other_formulas": [{"formula": "Fe2V4O13", "space_group": "P2_1/c", "share_of_atoms": 0.792, "formation_energy_eV_per_atom": -2.169, "structure_is_from": "the Materials Project"}, {"formula": "Fe2O3", "space_group": "R-3c", "share_of_atoms": 0.208, "formation_energy_eV_per_atom": -1.703, "structure_is_from": "the Materials Project"}], "energy_above_that_mixture_meV_per_atom": 28}, "measured": ["Measured on FeVO4 (phase I, P-1): band gap 2.1 eV.", "Measured on FeVO4 (phase not stated): density 3.65 g/cm³ (crystalline phase).", "Measured on FeVO4 (P-1): density 3.65 g/cm³.", "Measured on FeVO4 (P-1): density 3650 kg/m³.", "Measured on FeVO4 (P-1): formation enthalpy -277.72 kcal/mol (298 K).", "Measured on FeVO4 (P-1): optical gap 2.1 eV.", "Measured on VFeO4 (Cmcm): volume 11.86 Å³/atom (diffraction)."], "structure": {"cell": {"a": 12.086, "b": 3.673, "c": 6.598, "beta": 107.2}, "sites": [["Fe", "4i", 0.2014, 0, 0.3041], ["V", "4i", 0.0994, 0, 0.7318], ["O", "4i", 0.0478, 0, 0.3492], ["O", "4i", 0.1364, 0, 0.9931], ["O", "4i", 0.2518, 0, 0.6487], ["O", "4i", 0.3729, 0, 0.3042]], "relaxed_in": "r²SCAN+U (U = 2.5 eV on Fe and 1 eV on V)", "before_relaxation": {"source": "a calculated one from the Open Quantum Materials Database", "space_group": "C2/m", "cell": {"a": 12.099, "b": 3.71, "c": 6.482, "beta": 107.17}, "sites": [["Fe", "4i", 0.201, 0, 0.3025], ["V", "4i", 0.0992, 0, 0.7224], ["O", "4i", 0.0517, 0, 0.358], ["O", "4i", 0.1339, 0, 0.9936], ["O", "4i", 0.2525, 0, 0.6514], ["O", "4i", 0.3738, 0, 0.3061]]}}, "notes_on_the_results": {"notes": ["Through its 6 O, Fe shares edges with 2 Fe and 3 V, and corners with 2 Fe (Fe–O–Fe 146°) and 2 V. Through its 6 O, V shares edges with 3 Fe and 1 V, and corners with 2 Fe and 2 V (V–O–V 152°).", "Another structure of this formula, a measured one (COD 1525160) in space group P-1, lies 28 meV per atom below the crystal. That structure has a formation energy of −2.071 eV per atom and 13.0 Å³ per atom, and is listed with 36 atoms in its primitive cell. On its own mesh of k-points, that structure's gap is 2.6 eV in r²SCAN+U (a full calculation may find another magnetic order, and a gap that differs by about 1 eV).", "Occupations of the d shells' natural orbitals, out of 1 for each spin, with U = 2.5 eV on Fe and 1 eV on V: Fe, majority 0.99 × 4, 0.98 and minority 0.27, 0.22, 0.14, 0.09, 0.08; V, 0.37, 0.35, 0.31, 0.30, 0.25 in both spins."]}, "run_times": {"relaxation_and_ground_state": ["The learned potential PET-OMat, first guess at the structure, which DFT may not use (12 atoms): 12 s on 4 vCPUs (AMD EPYC).", "r²SCAN+U single point, 15 runs: from 9 s (12 atoms, 60 k-points, light settings) to 37 s (24 atoms, 30 k-points, spin-polarised, light settings) on 4 vCPUs (Intel Xeon), summing to 5.2 min.", "r²SCAN+U single point, 10 runs (spin-polarised): from 10 s (24 atoms, 30 k-points, light settings) to 36 s (24 atoms, 144 k-points) on 16 vCPUs (Intel Xeon), summing to 3.1 min.", "r²SCAN+U relaxation, 3 runs (spin-polarised): from 20 s (24 atoms, 36 k-points, 6 steps) to 49 s (12 atoms, 72 k-points, 8 steps) on 16 vCPUs (Intel Xeon), summing to 94 s.", "r²SCAN+U single point with band energies, 3 runs (24 atoms, 144 k-points, spin-polarised): from 44 s (bands at 46 k-points) to 75 s (bands at 15 k-points) on 16 vCPUs (Intel Xeon), summing to 2.9 min.", "Together these used 2.4 vCPU-hours."]}}